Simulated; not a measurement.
{"material": "amorphous Si₅₉B₄₁ oxynitride with 25% N", "family": "silicate glasses and oxynitrides", "design": {"base": "Si", "second": "B", "second_percent": 41, "third": null, "third_percent": 0, "fourth": null, "fourth_percent": 0, "nitrogen": 25}, "nominal_atomic_percent": {"B": 15.8, "N": 15.37, "O": 46.1, "Si": 22.73}, "method": "One cell of this glass, which learned potentials quenched from the melt and DFT then relaxed. One cell's values scatter about the glass's. Springs kept the hot anions from pairing. So fast a quench leaves more disorder than a real glass has, and the composition may really crystallise or unmix. VASP then calculated the cells in r²SCAN+rVV10 at one k-point, without spin. A cell counts as relaxed if no force is over 0.15 eV/Å. A learned potential proposes how the ions follow a strain or a field, and directions in which it slides are pinned. That can leave one cell's modulus a fifth too high. The moduli are Voigt's averages, an upper bound. Neighbours are counted within 1.32 times the cation's usual distance to its three nearest anions, and their means are over the cations. The mean bond length averages each kind of bond's median. The formation energy is from the elements' crystals and molecules, whose runs had their own cutoff and k-meshes, with no correction. The electrons' responses are plain r²SCAN's. The spectrum is of independent electrons on a finer mesh, with the empty bands raised by HSE06's shift. Tauc's line is fitted where α is 30,000 to 200,000 per cm, and no gap is given where it ends well below the cells' lowest transitions. The index is at 633 nm, from ε∞ in a finite field, with that spectrum's dispersion.", "check_against_measurements": {"summary": "Against measurements on dense films and bulk glasses of oxides and oxynitrides, this method's mean error, and its root-mean-square error in a change, were: density 1% low and 5% (45 cases); Young's modulus 18% low and 21% (29 cases); index 1% high and 3% (34 cases); dielectric constant κ 3% low and 37% (76 cases); Tauc gap 13% low and 23% (31 cases, and 1 with no value). Over amorphous materials of all sorts, they were 1% high and 2% for 50 bond lengths, and 1% high and 13% for 53 coordination numbers. No formation energy or thermal conductivity was compared.", "properties": {"density": {"bar": "met", "least_change_taken_as_resolved": "12%"}, "Young's modulus": {"bar": "missed, with an error in a change of 21% (23% among films), against a bar of 11% and 64% for predicting no change", "least_change_taken_as_resolved": "26%"}, "refractive index": {"bar": "missed, with an error in a change of 4.1% among films, against a bar of 3.5% and 19% for predicting no change", "least_change_taken_as_resolved": "7%"}, "dielectric constant κ": {"bar": "missed, with an error in a change of 37% (45% among films), against a bar of 15% and 90% for predicting no change", "least_change_taken_as_resolved": "57%"}, "Tauc gap": {"bar": "missed, with an error in a change of 23%, against a bar of 9% and 39% for predicting no change", "least_change_taken_as_resolved": "26%"}, "mean bond length": {"bar": "missed, with an error in a change of 2.7% among films, against a bar of 2% and 22% for predicting no change", "least_change_taken_as_resolved": "4%"}, "mean coordination number": {"bar": "missed, with an error in a change of 13% (15% among films), against a bar of 10% and 69% for predicting no change", "least_change_taken_as_resolved": "17%"}}}, "caution": "Some of these results are doubtful; see the notes after them.", "atoms_in_the_cell": {"B": 16, "N": 16, "O": 46, "Si": 23}, "density_g_per_cm3": 2.282, "youngs_modulus_gpa": 76.863, "mean_coordination": 3.564, "mean_bond_length_angstrom": 1.572, "formation_energy_ev_per_atom": -2.275, "static_dielectric_constant": 4.353, "refractive_index": 1.588, "tauc_gap_ev": 6.091, "bulk_modulus_gpa": 54.155, "shear_modulus_gpa": 30.418, "electronic_dielectric_constant": 2.483, "hse06_gap_between_levels_at_gamma_ev": 5.796, "failures": [], "structure_from_the_learned_potential": {"cubic_cell_side_angstrom": 10.87, "positions_angstrom": {"B": [[5.481, 1.947, 10.223], [6.636, 5.15, 5.901], [3.776, 1.088, 8.791], [1.238, 0.616, 1.694], [9.144, 7.279, 4.247], [9.83, 2.606, 2.83], [5.479, 4.523, 3.694], [4.551, 2.818, 7.575], [4.624, 8.26, 6.646], [0.077, 7.718, 10.158], [3.474, 9.883, 9.877], [0.402, 0.827, 4.132], [6.018, 10.146, 6.018], [2.599, 7.824, 5.32], [10.605, 8.858, 8.168], [10.048, 6.504, 8.358]], "N": [[4.667, 5.271, 2.806], [1.196, 0.226, 3.108], [10.094, 1.68, 3.93], [3.244, 6.828, 1.592], [9.631, 1.717, 9.811], [5.191, 2.451, 6.311], [10.18, 3.787, 5.661], [6.235, 5.171, 4.699], [10.732, 9.752, 7.063], [7.476, 2.571, 7.958], [2.513, 1.289, 1.544], [3.075, 6.674, 4.558], [10.304, 7.598, 7.523], [4.673, 9.315, 9.208], [5.182, 1.041, 9.12], [5.453, 7.994, 3.053]], "O": [[6.834, 2.133, 10.481], [0.481, 3.446, 8.192], [5.112, 3.801, 8.354], [7.038, 5.164, 7.139], [0.017, 8.943, 9.502], [0.905, 0.671, 5.42], [7.538, 10.842, 9.091], [2.724, 4.034, 1.11], [0.973, 7.505, 0.288], [5.416, 10.329, 4.836], [4.403, 2.436, 0.041], [8.037, 7.17, 3.498], [9.581, 3.937, 3.098], [8.566, 0.122, 0.937], [0.851, 0.975, 8.192], [1.532, 2.463, 10.29], [9.633, 1.322, 6.647], [6.565, 10.505, 2.689], [3.544, 8.65, 5.891], [5.805, 8.964, 6.685], [4.887, 5.056, 0.105], [2.947, 0.183, 9.387], [1.365, 5.282, 6.412], [3.266, 7.065, 9.795], [5.992, 7.07, 9.782], [9.937, 6.202, 4.482], [3.279, 3.943, 5.219], [6.925, 6.18, 1.27], [7.679, 8.578, 1.399], [9.795, 5.302, 7.804], [4.522, 7.201, 7.513], [1.266, 8.067, 5.413], [6.773, 0.249, 6.583], [7.185, 4.785, 9.739], [1.145, 4.779, 3.871], [3.402, 2.147, 8.005], [7.76, 2.373, 5.266], [5.314, 3.139, 3.683], [2.874, 9.293, 0.084], [10.192, 6.658, 9.724], [6.087, 10.279, 0.232], [9.822, 2.332, 1.523], [9.528, 8.435, 4.884], [3.841, 10.156, 2.866], [0.332, 0.31, 0.731], [3.435, 1.473, 4.304]], "Si": [[6.301, 5.767, 10.701], [5.317, 9.707, 3.356], [0.148, 0.49, 6.844], [4.294, 2.714, 4.866], [6.743, 4.081, 8.352], [10.68, 8.384, 6.041], [2.585, 7.691, 0.293], [7.949, 1.582, 9.3], [7.276, 10.13, 1.294], [0.391, 2.176, 9.165], [2.804, 2.543, 0.45], [2.9, 0.591, 3.077], [10.429, 4.698, 4.235], [3.833, 5.189, 1.323], [9.791, 1.068, 0.533], [6.987, 7.432, 2.316], [4.633, 7.609, 9.09], [9.383, 2.31, 5.388], [6.81, 1.875, 6.492], [5.971, 10.445, 9.492], [4.102, 6.85, 3.131], [2.253, 5.175, 5.006], [0.062, 4.451, 7.029]]}}, "structure_relaxed_by_dft": {"cubic_cell_side_angstrom": 10.898, "positions_angstrom": {"B": [[5.481, 1.95, 10.25], [6.635, 5.177, 5.913], [3.767, 1.093, 8.813], [1.235, 0.611, 1.693], [9.17, 7.289, 4.263], [9.865, 2.594, 2.839], [5.495, 4.546, 3.711], [4.554, 2.826, 7.588], [4.659, 8.286, 6.675], [0.07, 7.74, 10.19], [3.477, 9.908, 9.905], [0.396, 0.822, 4.144], [6.051, 10.178, 6.024], [2.614, 7.847, 5.336], [10.662, 8.882, 8.191], [10.108, 6.516, 8.374]], "N": [[4.669, 5.285, 2.821], [1.196, 0.239, 3.116], [10.114, 1.674, 3.948], [3.254, 6.844, 1.597], [9.652, 1.715, 9.836], [5.203, 2.459, 6.329], [10.214, 3.798, 5.671], [6.254, 5.208, 4.7], [10.746, 9.783, 7.083], [7.484, 2.586, 7.981], [2.519, 1.286, 1.54], [3.08, 6.691, 4.575], [10.43, 7.603, 7.547], [4.676, 9.344, 9.236], [5.172, 1.046, 9.156], [5.467, 8.019, 3.053]], "O": [[6.843, 2.132, 10.506], [0.475, 3.458, 8.212], [5.119, 3.806, 8.376], [7.023, 5.183, 7.158], [10.896, 8.972, 9.538], [0.899, 0.665, 5.437], [7.539, 10.882, 9.098], [2.73, 4.041, 1.112], [0.976, 7.531, 0.286], [5.444, 10.339, 4.84], [4.408, 2.449, 0.045], [8.056, 7.201, 3.521], [9.624, 3.93, 3.106], [8.585, 0.119, 0.931], [0.849, 0.988, 8.209], [1.532, 2.47, 10.317], [9.662, 1.336, 6.671], [6.564, 10.542, 2.674], [3.566, 8.657, 5.923], [5.836, 9.002, 6.709], [4.901, 5.068, 0.123], [2.944, 0.175, 9.404], [1.367, 5.294, 6.429], [3.271, 7.095, 9.826], [5.998, 7.093, 9.837], [9.973, 6.21, 4.468], [3.3, 3.962, 5.24], [6.95, 6.197, 1.281], [7.708, 8.602, 1.421], [9.82, 5.323, 7.81], [4.561, 7.23, 7.551], [1.283, 8.122, 5.403], [6.81, 0.267, 6.567], [7.188, 4.804, 9.764], [1.16, 4.774, 3.887], [3.405, 2.148, 8.015], [7.788, 2.399, 5.283], [5.333, 3.157, 3.704], [2.887, 9.317, 0.093], [10.218, 6.673, 9.747], [6.119, 10.28, 0.215], [9.872, 2.31, 1.531], [9.556, 8.436, 4.923], [3.839, 10.186, 2.889], [0.334, 0.299, 0.726], [3.44, 1.493, 4.308]], "Si": [[6.316, 5.781, 10.743], [5.325, 9.735, 3.355], [0.145, 0.493, 6.863], [4.31, 2.725, 4.882], [6.749, 4.096, 8.375], [10.732, 8.407, 6.063], [2.589, 7.714, 0.301], [7.963, 1.59, 9.321], [7.297, 10.151, 1.292], [0.388, 2.185, 9.19], [2.808, 2.545, 0.453], [2.899, 0.603, 3.085], [10.467, 4.704, 4.239], [3.837, 5.197, 1.336], [9.819, 1.058, 0.525], [7.008, 7.451, 2.333], [4.647, 7.636, 9.13], [9.412, 2.318, 5.403], [6.83, 1.895, 6.502], [5.973, 10.483, 9.511], [4.112, 6.869, 3.142], [2.264, 5.189, 5.024], [0.061, 4.46, 7.042]]}}, "notes_on_the_results": {"known_limit": "Over the 6 cells of amorphous Si₅₉B₄₁ oxynitride with 25% N, 5 of the 95 B atoms have only two neighbours. The learned potential's fast quench often leaves such atoms, so boron's coordination here, and the properties that depend on it, needn't be a real glass's."}, "run_times": ["melt and quench on the learned potential PET-MAD-S 1.6 (with VASP's single points, to correct its pressure), 6 runs (99 to 101 atoms): 5,988 to 7,618 s each on 4 vCPUs (AMD EPYC).", "r²SCAN+rVV10 relaxation in VASP, 6 runs (99 to 101 atoms): 226 to 662 s each on 16 vCPUs (AMD EPYC, Intel Xeon).", "r²SCAN response to a field in VASP, 4 runs (99 to 101 atoms): 900 to 1,490 s each on 16 vCPUs (AMD EPYC, Intel Xeon).", "r²SCAN+rVV10 force constants in VASP, 4 runs (99 to 101 atoms): 428 to 605 s each on 16 vCPUs (AMD EPYC).", "r²SCAN+rVV10 elastic constants in VASP, 6 runs (99 to 101 atoms): 722 to 1,434 s each on 16 vCPUs (AMD EPYC, Intel Xeon).", "HSE06 levels in VASP, 4 runs (99 to 101 atoms): 100 to 128 s each on 16 vCPUs (AMD EPYC).", "r²SCAN optical spectrum in VASP, 4 runs (99 to 101 atoms): 580 to 818 s each on 16 vCPUs (AMD EPYC).", "r²SCAN response to a field in VASP (again, by damped steps, as the Born charges had missed their sum rule), 2 runs (99 to 101 atoms): 1,907 to 2,014 s each on 16 vCPUs (AMD EPYC)."]}